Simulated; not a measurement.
{"what": "Modifying a surface, as before an etch: O replaced by 2 Br, on bare monoclinic WO₃(001)", "coverage": "1 exchange in the cell, which is 0.9 per nm², or 1/2 for each (1×1) cell of the unreconstructed face", "series": "The coverage changes, through 1, 2, 3, 4 and 6 in the cell.", "method": "Plane-wave PAW DFT in our DFT code, with a smooth cutoff centred on 570 eV, a Γ-centred 2×2 mesh, a dipole correction, and Gaussian smearing of 0.02 eV, extrapolated to zero. Slabs and gases were relaxed in r²SCAN+rVV10. RPBE, rev-vdW-DF2 and HSE06 are single points on the r²SCAN+rVV10 structures and lattice, and of those only rev-vdW-DF2 has dispersion. The cell keeps the untreated lattice, so a modified layer can be strained. Energies have no zero-point, thermal or spin–orbit terms, and none is a barrier. Each slab's energy had a search for lower electronic states, spin-polarised ones included (a lighter one in HSE06). Each gas is the lowest of a few shapes, in each functional's own lowest spin, which needn't be the measured ground state.", "starting_surface": "W₃₂O₉₆, over 108.5 Å². The slab was cut from the bulk crystal, with 4 layers of octahedra, of which the lowest 2 are held. Half of the outer W keep their upright O. Its back is bare and relaxed. The crystal's relaxed lattice is up to 2.5% from the measured one (Acta Cryst. B 25, 1420), and the slab's W planes lie 3 to 4% further apart than in that relaxed crystal.", "search": "Basin hopping with short anneals, on the learned potentials PET-MAD-XS and PET-MAD-S (1.6), which have no spin, tried 5,034 structures, with the added atoms on the surface, in its bonds and beneath it. The lowest structures with other added elements were also tried here, first on a learned potential. The surface's own atoms could move, but none was added or lost beyond the exchange, which fixes only the net composition. A structure didn't count if a molecule had come off, if two like added atoms had bonded, if one lay among the held atoms, or if it stood over 6 Å above the starting top. DFT calculated 12 of them and relaxed 5, with PET-MAD-S choosing the optimiser's steps. The lowest in this cell needn't be the real surface's form, nor one that it can reach.", "known_errors": "This surface's values haven't been checked against measurements. On elemental metals, r²SCAN+rVV10 overbound 14 measured adatoms by a mean 12% of their bonds (0.41 eV), and RPBE erred by 5%. Against nine measured enthalpies of reactions among main-group gases, the bare electronic energies were off by a mean 2% (0.16 eV) in r²SCAN+rVV10, 8% in RPBE, 5% in rev-vdW-DF2 and 2% in HSE06. Against four of tungsten's fluorides, which also lack spin–orbit coupling, r²SCAN+rVV10 overbound by a mean 7% (0.9 eV). Removal energies haven't been checked against measurements, and aren't etch rates. They can jump by several eV between coverages, with how well the hole heals. Of about 1,600 whose remaining atoms another calculation also reached, a fifth were over 10% lower with the rest in its lowest known form. RPBE's removal energies can be far below the others'. In one test each on Si, TiN and HfO₂, relaxing the slabs in RPBE at its own volume raised them by 1, 5 and 19% (up to 0.65 eV), which closed under a fifth of that difference. A second search, twice as hard and from another seed, ended over 0.05 eV a cell above or below the first in 3 of 78 plain overlayers, and in 33 of 76 rebuilt layers. Those 33 differed by a median 3% of the mean reaction energy (0.04 eV), and four by over 10%. On the same structures and one k-point, VASP differed from our DFT code by a mean 0.7% in both 173 reaction energies (0.01 eV) and 100 removal energies (0.03 eV).", "lowest_structure_in_r²SCAN+rVV10": "The added atoms lie on the surface, and break none of its back bonds.", "reaction_energies_eV (negative is downhill)": [{"reaction": "O(surface) + 2 HBr(g) → 2 Br(surface) + H₂O(g)", "mean_from_the_starting_surface": {"r²SCAN+rVV10": -0.55, "RPBE": 0.53, "rev-vdW-DF2": -0.39, "HSE06": 0.04}, "methods_on_its_sign": "they disagree, though the two with dispersion agree"}, {"reaction": "O(surface) + Br₂(g) → 2 Br(surface) + 1/2 O₂(g)", "mean_from_the_starting_surface": {"r²SCAN+rVV10": 0.89, "RPBE": 1.94, "rev-vdW-DF2": 1.15, "HSE06": 1.57}, "methods_on_its_sign": "they agree"}], "taking_off_an_atom": {"about": "The energy to take one atom of the surface into the gas, alone or with ligands from within 5 Å. PET-MAD-S ranked up to 12 unlike atoms that have enough within that reach, mostly with only their own and the nearest others, and DFT relaxed what the easiest of those left behind. That had no further search, so each value is an upper bound on its reaction's energy in this cell. A lone atom was taken from a modified site. Bonds and moves are net changes, since a like atom can drop into the hole. Only these products were tried.", "from_this_surface": [{"leaves_as": "WO₂Br₂(g)", "its_unpaired_electrons_in_r²SCAN+rVV10": 0, "energy_eV": {"r²SCAN+rVV10": 4.17, "RPBE": 0.89, "rev-vdW-DF2": 3.52, "HSE06": 2.56}, "methods_on_the_sign": "they agree", "bonds_cut": {"W–O": 5, "W–Br": 1}, "its_ligands": "It had 3 of its 4 ligands, and took 1 from other atoms.", "atoms_tried": 2, "largest_move_of_the_rest_Å": 0.87}]}, "the_modified_layer": {"about": "All in r²SCAN+rVV10, as means over each group. For the surface's own atoms, two numbers are the values before and after the modification. Bonds are judged by distance. A back bond joins two of the starting surface's atoms, other than H and terminal groups, and counts as broken once it's 25% longer or another atom has gone into it. ICOHP (more negative for a stronger covalent bond, and not a bond energy) and the bond order ICOBI come from our DFT code's own, still provisional projection, and compare only between bonds of the same elements. Bader's charges are left out where their basins are in doubt. Löwdin's depend on the projection, and show only trends.", "added_atoms": [{"atoms": "2 Br, bonded to 1 W", "height_over_those_Å": 2.44, "Bader_charge_e": -0.42, "Löwdin_charge_e": -0.23, "Br–W": {"length_Å": 2.489, "range_Å": [2.41, 2.57], "ICOHP_eV": -4.31, "ICOBI": 0.84}}], "lowest_and_highest_added_atom_over_the_starting_top_Å": [0.23, 0.38], "mean_distance_to_the_nearest_like_added_atom_Å": {"Br": 4.08}, "the_surface's_atoms": [{"atoms": "2 W, bonded to 1 Br of the added atoms", "rise_Å": -0.1, "Bader_charge_e": [3.12, 3.04], "change_of_Löwdin_charge_e": -0.14, "back_bonds_an_atom": {"before": 5.0, "kept": 5.0}, "kept_back_bonds": {"to": "O", "length_Å": [1.929, 1.906], "ICOHP_eV": [-6.62, -6.85], "ICOBI": [0.837, 0.877]}}], "broken_back_bonds_in_the_cell": 0}, "levels_eV": {"about": "The edges are the highest filled and lowest empty levels on the mesh, from the vacuum over the top face. The whole slab's are often states of its untreated back, so the upper half's take only levels with a third or more of their weight above about the starting slab's middle, and can jump by 1 eV or more as a level crosses that share. They are a thin slab's, which may be surface states, and aren't the bulk's ionisation energy or electron affinity.", "edges": {"r²SCAN+rVV10": {"before": {"whole_slab": [-8.25, -6.91], "upper_half": [-8.25, -6.83]}, "after": {"whole_slab": [-7.36, -7.13], "upper_half": [-7.36, -6.68]}}, "HSE06": {"before": {"whole_slab": [-9.0, -6.79], "upper_half": [-9.0, -6.71]}, "after": {"whole_slab": [-7.83, -7.02], "upper_half": [-7.83, -6.55]}}}, "rise_of_the_vacuum_level_over_the_held_atoms'_potential": {"r²SCAN+rVV10": 0.22, "RPBE": 0.19, "rev-vdW-DF2": 0.1, "HSE06": 0.23}}, "other_structures": {"others_that_r²SCAN+rVV10_relaxed_to_within_0.01_to_0.2_eV_a_cell": 3, "some_with_other_sites_or_bonds (which needn't be the next lowest)": [{"r²SCAN+rVV10_energy_above_this_one_eV_a_cell": 0.9, "added_atoms": "2 Br bonded to 1 W. Broken bonds of the surface's own: 1."}]}, "structure": {"about": "Relaxed in r²SCAN+rVV10, in Cartesian Å, and without its 98 deepest atoms.", "cell": [[10.416, 0.0, 0.0], [-0.042, 10.416, 0.0], [0.0, 0.0, 35.0]], "added": ["Br 7.01 3.01 18.22", "Br 9.69 6.09 18.08"], "others": ["O 6.72 8.68 17.86", "O 1.37 3.48 17.79", "O 1.70 8.37 17.76", "W 6.84 8.76 16.18", "O 2.86 10.24 16.15", "W 1.66 8.83 16.14", "W 1.63 3.54 16.12", "O 0.14 9.91 16.10", "O 2.88 5.04 16.10", "O 8.01 10.28 16.06", "O 3.22 2.36 16.01", "O 5.39 4.63 16.00", "O 8.03 4.96 15.93", "W 6.88 3.61 15.89", "O 8.33 7.63 15.85", "O 5.70 7.20 15.78", "O 5.35 9.90 15.76", "O 0.56 2.00 15.64", "O 0.27 4.67 15.57", "O 3.14 7.62 15.52", "W 9.56 6.25 15.52", "O 8.39 2.37 15.47", "O 5.76 2.02 15.45", "O 0.57 7.35 15.43", "W 4.20 6.16 15.41", "W 4.27 0.97 15.39", "W 9.47 0.89 15.38", "O 7.08 8.85 13.87", "O 6.85 3.86 13.86"]}, "run_times": ["r²SCAN+rVV10 relaxation of the starting surface in our DFT code, with other functionals' single points (128 atoms): 674 s on 16 vCPUs (AMD EPYC).", "r²SCAN+rVV10 relaxations of a gas in our DFT code, with other functionals' single points, 5 runs (2 to 5 atoms): 143 to 800 s each on 8 vCPUs (AMD EPYC, AMD EPYC 9755).", "relaxations with the treatment undone, on the learned potential PET-MAD-S (1.6): 125 s on 16 vCPUs (Intel Xeon 6975P-C).", "HSE06 single points in our DFT code, from r²SCAN+rVV10's states, 2 runs (124 to 128 atoms): 51 to 107 s each on one H100.", "basin hopping on the learned potentials PET-MAD-XS and PET-MAD-S (1.6), 2 runs (129 atoms): 1,258 to 1,537 s each on 16 vCPUs (AMD EPYC).", "r²SCAN+rVV10 relaxations of a coverage's candidates in our DFT code, with other functionals' single points (129 atoms): 5,084 s on 16 vCPUs (AMD EPYC).", "relaxations with a learned potential, and not DFT (129 atoms): 2 s on one shared H100.", "r²SCAN+rVV10 relaxations of the surfaces that products leave behind, in our DFT code, with other functionals' single points (124 atoms): 1,270 s on 16 vCPUs (AMD EPYC 9755)."]}